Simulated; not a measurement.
{"formula": "MgHfRhIr", "space_group": "F-43m", "property": "plasma frequency and Fermi velocity", "method": {"name": "r²SCAN", "program": "The DFT code and BoltzTraP2 26.3.1", "known_error": "In our tests on 28 metals, its plasma frequencies missed the measured ones by 13% in the median and were mostly too high, most of all in the magnets Fe and FeSn, at 1.7 and 2.6 times the measured."}, "notes": ["BoltzTraP2 interpolated the bands from 1771 irreducible k-points. The sums over the Fermi surface are at 300 K, without spin–orbit coupling. The plasma frequency is Drude's, unscreened. All electrons are taken to have one mean free path λ, which isn't calculated. Correlations that make electrons heavier are left out."], "values": {"plasma_frequency_eV": 2.43, "rms_fermi_velocity_1e5_m_per_s": 5.23, "resistivity_times_mean_free_path_1e-16_ohm_m2": 47.2}, "structure": {"cell": {"a": 6.34}, "sites": [["Mg", "4a", 0, 0, 0], ["Hf", "4b", 0.5, 0.5, 0.5], ["Rh", "4c", 0.25, 0.25, 0.25], ["Ir", "4d", 0.75, 0.75, 0.75]], "relaxed_in": "r²SCAN", "starting_structure": "a calculated one from the Open Quantum Materials Database"}, "ground_state": {"method": "r²SCAN", "program": "dft", "energy_above_hull_meV_per_atom": 0, "magnetic_order": "none"}, "notes_on_the_results": {"notes": ["On their own k-mesh, these sums have 0.13 states per eV and atom at the Fermi level."]}, "run_times": {"this_property": ["r²SCAN single point with band energies, 8 runs (4 atoms, 9×9×9 k-mesh): from 11 s (bands at 56 k-points) to 24 s (bands at 320 k-points) on 4 vCPUs (AMD EPYC), summing to 2.4 min.", "r²SCAN single point with band energies (4 atoms, 9×9×9 k-mesh, bands at 1,771 k-points): 17 s on 16 vCPUs (AMD EPYC).", "BoltzTraP2, band interpolation and Boltzmann transport, 5 runs (4 atoms, 5 bands): from 10 s (286 irreducible k-points) to 47 s (1,771 irreducible k-points) on 4 vCPUs (Intel Xeon), summing to 94 s.", "Together these used 20 vCPU-minutes."]}}